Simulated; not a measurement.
{"formula": "Mn4TiS8", "space_group": "R-3m", "property": "Bader charges", "method": {"name": "r²SCAN, with Bader's analysis of the density", "program": "our DFT code", "known_error": "In our tests on over 100 crystals, our DFT code's and VASP's mean charges of an element differed by 0.01 e in the median, and by about 0.3 e at most, in perchlorates, where our DFT code's match a calculation with all the electrons."}, "notes": ["Sites are numbered by element in the order of the structure's list, and are given only where an element's atoms differ by 0.05 e or more.", "A Bader charge is not an oxidation state: in a salt it's usually smaller, and in an alloy it also counts how the atoms share the space.", "Our own script averages the atoms' charges, and gives any maximum of the density on a bond between two like atoms of a non-metal or metalloid to those atoms.", "Electrons between the atoms, as in an electride, count as an atom's unless the density has a maximum there.", "The remaining notes are on the crystal's structure and ground state.", "Without a U, r²SCAN can turn an insulating sulfide or selenide with moments into a metal, as r²SCAN did GaV₄S₈ in our tests, though most such metals had no gap in HSE06 either.", "r²SCAN can give a metal moments that are too large, or that the real one lacks, and can choose the wrong order."], "caution": "The crystal's structure or ground state is in some doubt; see the notes after the results.", "structure": {"cell": {"a": 6.988, "c": 17.176}, "sites": [["Mn", "3a", 0, 0, 0], ["Mn", "9e", 0.5, 0, 0], ["Ti", "3b", 0, 0, 0.5], ["S", "6c", 0, 0, 0.2582], ["S", "18h", 0.1601, 0.8399, 0.5858]], "relaxed_in": "r²SCAN", "starting_structure": "a calculated one from the Alexandria database"}, "values": {"mean_charges_e": {"Mn": 1.33, "Ti": 1.81, "S": -0.89}, "charges_of_unlike_sites_e": {"S1": -0.79, "S2": -0.93}, "mean_basin_volumes_Å3": {"Mn": 9.8, "Ti": 9.1, "S": 24.2}}, "ground_state": {"method": "r²SCAN", "program": "our DFT code", "energy_above_hull_meV_per_atom": 71, "magnetic_order": "ferrimagnetic", "kind_of_order_is_decided_in_this_method": false}, "notes_on_the_results": {"notes": ["The remaining notes are on the crystal's structure and ground state.", "The magnetic order is undecided, since the lowest states are too close to rank with confidence.", "The Mn and Ti ions lie on a symmetry axis and, by a rough count from the net moment, may have their d level partly filled, and only parallel spins, which gained nothing by it, were started from a Jahn–Teller distortion that alternates from ion to ion. So r²SCAN could have missed a gap that needs such a distortion, or an order of the orbitals or charges."]}, "run_times": {"this_property": ["Our DFT code, r²SCAN single point with Bader charges (13 atoms, 7×7×7 k-mesh, spin-polarised): 42 s on 16 vCPUs (Intel Xeon)."]}}